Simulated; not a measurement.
{"subject": "A step of wet etching: the Si–O bond of Si(OH)₃–OHf(OH)₃, attacked in water by water, helped by H₃PO₄, with 3 further water molecules", "context": "The cluster is a free molecule that stands for one site of a silicate of Hf, with no lattice to hold it. A metal starts with at most four neighbours here, fewer than it has in many solids, and so may react far more easily than its film. Its levels include its uptake of water, which is taken to be fast, so they aren't like for like with a nonmetal's. It can take up only the case's own few waters, which it shares with any second metal, so it may still have too few. The etchant is met in hot phosphoric acid. Clusters and etchants are crossed systematically, so this needn't be a workable etch, and one step's rate isn't a film's etch rate.", "cluster_smiles": "[OH][Hf]([OH])([OH])[O:2][Si:1](O)(O)O", "etchant_smiles": "[OH2:3].OP(O)(O)=O", "numbered_atoms": "1 is the centre, 2 leaves it, and 3 or an atom like it attacks. Protons on N, O, S and halogens are free to move, so the names are of the starting forms.", "total_charge": 0, "method": {"search": "A learned potential (OrbMol-v2), with a correction for the solvent that we fitted to DFT, searched at random for the complexes, intermediates and saddles, with protons passing directly or by way of the other molecules. It kept only paths on which the named etchant breaks the named bond, though a water may bind the centre too, and which leave the cluster's other bonds whole. So an attack by another of the molecules, on another bond or on a capping group may be faster. It also left out structures with a further bridge to a metal, which can be much lower. Most of that search ran on a quicker network that we taught to copy the potential, which then refined the lowest. A second search tried more of the waters on each metal, and other ways of sharing them and their protons, at the minima and saddles of the likelier paths, and a third did so again at those that then seemed to decide the barrier. DFT converged those that seemed clearly lower, and ωB97M-V chose among them. B3LYP-D4 binds each of a metal's ligands about 10 kJ/mol more weakly than ωB97M-V. That, and its liking for H₃O⁺, were then allowed for in choosing those forms, the paths and the side wells. All structures are closed shells, so no path by way of radicals, or of the solid's own electrons and holes, was searched.", "structures_and_vibrations": "B3LYP-D4 in PySCF, in a C-PCM continuum of water with SMD's radii (but at least 2 Å for metals), then converged the lowest candidates, followed each saddle downhill to both its ends by relaxations in short steps, and gave the vibrations, by differences of its forces. Its basis is def2-SVP on H to F, and def2-TZVP on heavier atoms without the main groups' f functions, with diffuse functions on N, chalcogens and halogens. Every structure, vibration and energy here is from DFT or beyond. ", "energies": "Final energies are single points by PySCF, in the def2-TZVPD basis with density fitting, in SMD's continuum of water at 25 °C, with SMD18's radii for Br and I and at least 2 Å for each metal. Elements past Kr have def2's scalar-relativistic core potentials, and there is no other relativity, no spin–orbit coupling and no counterpoise correction. The second continuum is C-PCM, with 1.2 times the van der Waals radii (1.32 Å for H, and at least 2.4 Å for metals) and no surface tensions. The values in a vacuum are on the same structures. There most ions with two or more negative charges don't bind their last electrons, which only the basis holds in. CCSD(T) is a composite estimate of its basis limit in a vacuum, with ωB97M-V's solvation energy added: Hartree–Fock in quadruple zeta, MP2's correlation extrapolated from triple and quadruple zeta (both by PySCF), and Psi4's DLPNO-CCSD(T) less its local MP2 in triple zeta, with its normal cut-offs, but for a tight one on pairs and looser ones on triples. The bases are jun-cc-pV(n+d)Z for H, B to F and Al to Cl, cc-pwCVnZ for the d block, and aug-cc-pwCVnZ less its highest diffuse shell for the heavier p block, with core potentials from Cu on. The d block's outer cores and the heavier p block's d shells are correlated, and other cores are frozen. On 14 small reactions of ours, the local approximation was 0.014 eV (0.6% of their mean size) from canonical CCSD(T) on average, and at most 0.04 eV (3%), and bound every complex a little too weakly.", "charges_and_bond_orders": "Charges, Wiberg's bond orders (both in intrinsic atomic orbitals) and frontier levels are ωB97M-V's in SMD. Atoms are numbered by their lines in that point's own structure, and angles are in degrees.", "free_energies": "A free energy adds to each method's energy the zero-point and thermal terms of a rigid rotor and harmonic oscillator, with Grimme's free-rotor entropy for soft modes, at 1 mol/L. Each state is the lowest arrangement that was found for it, with no symmetry number or entropy of conformers, so values are for one bond. Changes of conformer and of hydrogen bonds, the moves of protons away from an intermediate's centre or within the reactants' and products' complexes, and a metal's uptake of water are all taken to be fast.", "barriers_and_rates": "The barrier is the largest rise in free energy along the path, from the separate reactants, their complex, or any intermediate that is reached before that rise's top. B3LYP-D4, with estimated thermal terms, judges which minima off the path are so reached. But where such a minimum seemed deep enough to raise the barrier, and its way in lay within about 30 kJ/mol of that top, ωB97M-V at 25 °C settles it for all methods. Every method's barrier is along the path that is lowest by ωB97M-V, which needn't be its own lowest. Rates are Eyring's, with no tunnelling or recrossing. The continuum is that of pure water at 25 °C at every temperature, which is a rough stand-in for a hot or concentrated bath, and its own entropy is counted in the energy. Bringing molecules together costs a gas's entropy here, so a barrier from the separate reactants probably grows too fast with temperature, by roughly 15 kJ/mol in 100 K, and these rates give no reliable activation energy."}, "known_errors": "These calculations missed their check against measurements, in every method. On 31 measured rates of molecules in water, ωB97M-V's barriers are 13 kJ/mol (17%) off on average, which is over a hundredfold in rate. It orders 49 of 53 clearly different pairs of molecules' rates rightly, but its differences are about as far off as the measured ones are large. Against 19 etch rates of Si, Ge and their compounds, each taken as one site's barrier, it's 27 kJ/mol (30%) off, and orders only 16 of 21 clear pairs rightly, so it doesn't predict selectivities. Its 22 activation energies are 30 kJ/mol (51%) too low on average. No molecule tested an oxidation, fluoride's attack on Si, or any bond of Si or Ge but Si–O, and nothing tested HfO₂, ZrO₂, a low-k film or any III–V compound but AlN. For Si–O bonds, ωB97M-V's barriers are 13 kJ/mol (19%) too high on average for four methylsiloxanes with H₃O⁺ and OH⁻, but 30 (30%) too low against six etch rates of silica. Water's own path also runs in such a bath, so a barrier above water's doesn't mean that this etchant slows the step. In our own tests, three new searches in place of the one, with an earlier and less thorough way of following them up, moved 102 barriers by 4 kJ/mol (6%) on average, 13 of them by over 10, and by at most 26. Converging and vibrating the structures again in a triple-zeta basis on every atom moved 21 smaller cases' barriers by 1.2 kJ/mol (1.4%) on average, and by at most 4. The forces leave out the grid's response. Adding it, on a finer grid, moved 34 structures' free energies by 0.3 kJ/mol on average (0.4% of a typical barrier), and by at most 3.", "separate_reactants": {"about": "The zero of every level is the cluster alone at 1 mol/L, and the etchant together with its waters at 1 mol/L, each in the continuum. Its metal has taken up no more water there, so the other levels include any that it then binds.", "cluster": {"centre": "Si2", "centre's_charge": 1.95, "centre's_neighbours": [{"atoms": "Si2–O5", "group": "O(Hf), which leaves", "length_ang": 1.604, "bond_order": 0.79, "charge": -0.96, "hydrogen_bonds_accepted": 0}, {"atoms": "Si2–O1", "group": "OH", "length_ang": 1.641, "bond_order": 0.73, "charge": -0.93, "hydrogen_bonds_accepted": 0, "angle_from_the_leaving_atom": 114}, {"atoms": "Si2–O3", "group": "OH", "length_ang": 1.641, "bond_order": 0.73, "charge": -0.92, "hydrogen_bonds_accepted": 0, "angle_from_the_leaving_atom": 107}, {"atoms": "Si2–O4", "group": "OH", "length_ang": 1.645, "bond_order": 0.73, "charge": -0.92, "hydrogen_bonds_accepted": 0, "angle_from_the_leaving_atom": 112}], "highest_filled_eV": -11.06, "lowest_empty_eV": 0.476, "imaginary_modes_counted_as_real_per_cm": ["8i"]}, "etchant_with_its_waters": {"molecules": "H₃PO₄ + 4 H₂O", "highest_filled_eV": -11.133}}, "mechanism": "associative: the centre takes a new group, and the bond breaks afterwards", "lowest_path_found": [{"point": "the reactants' complex", "molecules": "HfSiH₁₁O₉⁺ + H₂PO₄⁻ + 2 H₂O", "free_energy_at_25_C_kJ_per_mol": {"ωB97M-V": -81.0, "PBE0-D3(BJ)": -70.8, "r²SCAN-D4": -81.2, "LC-ωPBE-D3(BJ)": -79.5, "ωB97M-V in C-PCM": -95.8}, "energy_without_thermal_terms_by_ωB97M-V_kJ_per_mol": -171.5, "centre": "Si6", "centre's_charge": 1.92, "centre's_neighbours": [{"atoms": "Si6–O5", "group": "O(Hf), which leaves", "length_ang": 1.609, "bond_order": 0.81, "charge": -0.95, "hydrogen_bonds_accepted": 0}, {"atoms": "Si6–O7", "group": "OH", "length_ang": 1.643, "bond_order": 0.74, "charge": -0.92, "hydrogen_bonds_accepted": 0, "angle_from_the_leaving_atom": 112}, {"atoms": "Si6–O8", "group": "OH", "length_ang": 1.66, "bond_order": 0.69, "charge": -0.9, "hydrogen_bonds_accepted": 1, "angle_from_the_leaving_atom": 109}, {"atoms": "Si6–O9", "group": "OH", "length_ang": 1.634, "bond_order": 0.75, "charge": -0.94, "hydrogen_bonds_accepted": 0, "angle_from_the_leaving_atom": 115}]}, {"point": "saddle 1", "what": "Between the two ends of its descents, Si6–O18 forms, H26 moves from O14 to O5 and H27 moves from O18 to O11.", "unstable_mode_per_cm": "732i", "that_mode_mostly_changes": ["O5–H26", "O14–H26"], "free_energy_at_25_C_kJ_per_mol": {"ωB97M-V": -1.1, "PBE0-D3(BJ)": 5.6, "r²SCAN-D4": -13.3, "LC-ωPBE-D3(BJ)": -6.0, "ωB97M-V in C-PCM": -17.3}, "energy_without_thermal_terms_by_ωB97M-V_kJ_per_mol": -84.3, "note": "By ωB97M-V, with the thermal terms, it lies under a neighbouring minimum, and so is no barrier from that side.", "centre": "Si6", "centre's_charge": 1.86, "centre's_neighbours": [{"atoms": "Si6–O5", "group": "O(Hf), which leaves", "length_ang": 1.679, "bond_order": 0.66, "charge": -0.92, "hydrogen_bonds_accepted": 1}, {"atoms": "Si6–O7", "group": "OH", "length_ang": 1.789, "bond_order": 0.53, "charge": -0.87, "hydrogen_bonds_accepted": 1, "angle_from_the_leaving_atom": 91}, {"atoms": "Si6–O8", "group": "OH", "length_ang": 1.681, "bond_order": 0.72, "charge": -0.91, "hydrogen_bonds_accepted": 0, "angle_from_the_leaving_atom": 122}, {"atoms": "Si6–O9", "group": "OH", "length_ang": 1.702, "bond_order": 0.64, "charge": -0.89, "hydrogen_bonds_accepted": 1, "angle_from_the_leaving_atom": 112}, {"atoms": "Si6–O18", "group": "OH", "length_ang": 1.808, "bond_order": 0.51, "charge": -0.84, "hydrogen_bonds_accepted": 1, "angle_from_the_leaving_atom": 93}], "other_changing_bonds": [{"atoms": "O5–H26", "length_ang": 1.251, "bond_order": 0.36}, {"atoms": "O11–H27", "length_ang": 1.09, "bond_order": 0.55}, {"atoms": "O14–H26", "length_ang": 1.172, "bond_order": 0.46}, {"atoms": "O18–H27", "length_ang": 1.359, "bond_order": 0.29}]}, {"point": "intermediate 1", "what": "an adduct", "molecules": "HfSiH₁₃O₁₀⁺ + H₂PO₄⁻ + H₂O", "free_energy_at_25_C_kJ_per_mol": {"ωB97M-V": 0.8, "PBE0-D3(BJ)": 15.4, "r²SCAN-D4": 2.9, "LC-ωPBE-D3(BJ)": 1.6, "ωB97M-V in C-PCM": -4.5}, "energy_without_thermal_terms_by_ωB97M-V_kJ_per_mol": -106.2, "centre": "Si6", "centre's_charge": 1.88, "centre's_neighbours": [{"atoms": "Si6–O5", "group": "OH(Hf), which leaves", "length_ang": 1.821, "bond_order": 0.47, "charge": -0.83, "hydrogen_bonds_accepted": 0}, {"atoms": "Si6–O7", "group": "OH", "length_ang": 1.698, "bond_order": 0.66, "charge": -0.88, "hydrogen_bonds_accepted": 1, "angle_from_the_leaving_atom": 87}, {"atoms": "Si6–O8", "group": "OH", "length_ang": 1.735, "bond_order": 0.62, "charge": -0.95, "hydrogen_bonds_accepted": 0, "angle_from_the_leaving_atom": 177}, {"atoms": "Si6–O9", "group": "OH", "length_ang": 1.697, "bond_order": 0.64, "charge": -0.86, "hydrogen_bonds_accepted": 1, "angle_from_the_leaving_atom": 87}, {"atoms": "Si6–O18", "group": "OH", "length_ang": 1.689, "bond_order": 0.67, "charge": -0.87, "hydrogen_bonds_accepted": 1, "angle_from_the_leaving_atom": 87}]}, {"point": "saddle 2", "what": "Between the two ends of its descents, Si6–O5 breaks.", "unstable_mode_per_cm": "152i", "that_mode_mostly_changes": ["O5–Si6"], "free_energy_at_25_C_kJ_per_mol": {"ωB97M-V": -5.9, "PBE0-D3(BJ)": 11.0, "r²SCAN-D4": -2.6, "LC-ωPBE-D3(BJ)": -1.2, "ωB97M-V in C-PCM": -11.9}, "energy_without_thermal_terms_by_ωB97M-V_kJ_per_mol": -94.1, "note": "By ωB97M-V, with the thermal terms, it lies under a neighbouring minimum, and so is no barrier from that side.", "centre": "Si6", "centre's_charge": 1.91, "centre's_neighbours": [{"atoms": "Si6–O5", "group": "OH(Hf), which leaves", "length_ang": 2.309, "bond_order": 0.21, "charge": -0.83, "hydrogen_bonds_accepted": 0}, {"atoms": "Si6–O7", "group": "OH", "length_ang": 1.675, "bond_order": 0.69, "charge": -0.94, "hydrogen_bonds_accepted": 0, "angle_from_the_leaving_atom": 177}, {"atoms": "Si6–O8", "group": "OH", "length_ang": 1.657, "bond_order": 0.71, "charge": -0.87, "hydrogen_bonds_accepted": 1, "angle_from_the_leaving_atom": 82}, {"atoms": "Si6–O9", "group": "OH", "length_ang": 1.647, "bond_order": 0.74, "charge": -0.91, "hydrogen_bonds_accepted": 0, "angle_from_the_leaving_atom": 78}, {"atoms": "Si6–O10", "group": "OH", "length_ang": 1.668, "bond_order": 0.68, "charge": -0.87, "hydrogen_bonds_accepted": 1, "angle_from_the_leaving_atom": 79}]}, {"point": "the products' complex", "molecules": "HfH₉PO₉ + SiH₄O₄ + 2 H₂O", "free_energy_at_25_C_kJ_per_mol": {"ωB97M-V": -81.9, "PBE0-D3(BJ)": -72.0, "r²SCAN-D4": -83.5, "LC-ωPBE-D3(BJ)": -81.2, "ωB97M-V in C-PCM": -109.8}, "energy_without_thermal_terms_by_ωB97M-V_kJ_per_mol": -164.0, "centre": "Si6", "centre's_charge": 1.95, "centre's_neighbours": [{"atoms": "Si6–O5", "group": "OH(Hf), which leaves", "length_ang": 3.592, "bond_order": 0, "charge": -0.82, "hydrogen_bonds_accepted": 1}, {"atoms": "Si6–O7", "group": "OH", "length_ang": 1.617, "bond_order": 0.8, "charge": -0.94, "hydrogen_bonds_accepted": 0}, {"atoms": "Si6–O8", "group": "OH", "length_ang": 1.636, "bond_order": 0.76, "charge": -0.91, "hydrogen_bonds_accepted": 0}, {"atoms": "Si6–O9", "group": "OH", "length_ang": 1.66, "bond_order": 0.69, "charge": -0.88, "hydrogen_bonds_accepted": 1}, {"atoms": "Si6–O10", "group": "OH", "length_ang": 1.634, "bond_order": 0.74, "charge": -0.92, "hydrogen_bonds_accepted": 1}]}], "barrier": {"at_25_C_kJ_per_mol": {"ωB97M-V": 81.8, "PBE0-D3(BJ)": 86.2, "r²SCAN-D4": 84.1, "LC-ωPBE-D3(BJ)": 81.1, "ωB97M-V in C-PCM": 91.3}, "range_over_the_methods_kJ_per_mol": 10.2, "that_range_as_percent_of_ωB97M-V's_barrier": 12, "by_ωB97M-V_it_runs": "from the reactants' complex to intermediate 1", "its_parts_by_ωB97M-V_kJ_per_mol": {"energy_in_a_vacuum": 174.0, "the_continuum": -108.7, "zero_point_energy": 9.8, "thermal_enthalpy": -6.2, "minus_T_times_entropy": 13.0}, "the_same_rise_by_the_structures'_B3LYP-D4_kJ_per_mol": 91.9}, "rates": [{"celsius": 25, "barrier_by_ωB97M-V_kJ_per_mol": 81.8, "log10_of_the_rate_per_second_with_1_mol_per_L_of_etchant": {"ωB97M-V": -1.5, "PBE0-D3(BJ)": -2.3, "r²SCAN-D4": -1.9, "LC-ωPBE-D3(BJ)": -1.4, "ωB97M-V in C-PCM": -3.2}}, {"celsius": 80, "barrier_by_ωB97M-V_kJ_per_mol": 84.0, "log10_of_the_rate_per_second_with_1_mol_per_L_of_etchant": {"ωB97M-V": 0.4, "PBE0-D3(BJ)": -0.2, "r²SCAN-D4": 0.1, "LC-ωPBE-D3(BJ)": 0.5, "ωB97M-V in C-PCM": -1.0}}, {"celsius": 160, "barrier_by_ωB97M-V_kJ_per_mol": 87.3, "log10_of_the_rate_per_second_with_1_mol_per_L_of_etchant": {"ωB97M-V": 2.4, "PBE0-D3(BJ)": 1.9, "r²SCAN-D4": 2.2, "LC-ωPBE-D3(BJ)": 2.5, "ωB97M-V in C-PCM": 1.3}}], "another_path": {"mechanism": "associative: the centre takes a new group, and the bond breaks afterwards", "points": ["the reactants' complex", {"point": "saddle 3", "what": "Between the two ends of its descents, Si6–O18 forms and H27 moves from O18 to O11.", "unstable_mode_per_cm": "496i", "that_mode_mostly_changes": ["O18–H27", "O11–H27"], "free_energy_at_25_C_kJ_per_mol": {"ωB97M-V": 3.9, "PBE0-D3(BJ)": 15.1, "r²SCAN-D4": -0.4, "LC-ωPBE-D3(BJ)": 2.2, "ωB97M-V in C-PCM": -5.0}, "energy_without_thermal_terms_by_ωB97M-V_kJ_per_mol": -88.0, "centre": "Si6", "centre's_charge": 1.86, "centre's_neighbours": [{"atoms": "Si6–O5", "group": "O(Hf), which leaves", "length_ang": 1.661, "bond_order": 0.68, "charge": -0.94, "hydrogen_bonds_accepted": 1}, {"atoms": "Si6–O7", "group": "OH", "length_ang": 1.766, "bond_order": 0.54, "charge": -0.88, "hydrogen_bonds_accepted": 1, "angle_from_the_leaving_atom": 91}, {"atoms": "Si6–O8", "group": "OH", "length_ang": 1.676, "bond_order": 0.72, "charge": -0.91, "hydrogen_bonds_accepted": 0, "angle_from_the_leaving_atom": 123}, {"atoms": "Si6–O9", "group": "OH", "length_ang": 1.701, "bond_order": 0.65, "charge": -0.89, "hydrogen_bonds_accepted": 1, "angle_from_the_leaving_atom": 116}, {"atoms": "Si6–O18", "group": "OH", "length_ang": 1.86, "bond_order": 0.46, "charge": -0.81, "hydrogen_bonds_accepted": 1, "angle_from_the_leaving_atom": 89}], "other_changing_bonds": [{"atoms": "O11–H27", "length_ang": 1.152, "bond_order": 0.47}, {"atoms": "O18–H27", "length_ang": 1.26, "bond_order": 0.36}]}, {"point": "intermediate 2", "what": "an adduct", "molecules": "HfSiH₁₂O₁₀ + H₃PO₄ + H₂O", "free_energy_at_25_C_kJ_per_mol": {"ωB97M-V": -1.8, "PBE0-D3(BJ)": 6.3, "r²SCAN-D4": -10.2, "LC-ωPBE-D3(BJ)": -5.0, "ωB97M-V in C-PCM": -17.5}, "energy_without_thermal_terms_by_ωB97M-V_kJ_per_mol": -90.3, "centre": "Si6", "centre's_charge": 1.85, "centre's_neighbours": [{"atoms": "Si6–O5", "group": "O(Hf), which leaves", "length_ang": 1.66, "bond_order": 0.69, "charge": -0.96, "hydrogen_bonds_accepted": 1}, {"atoms": "Si6–O7", "group": "OH", "length_ang": 1.788, "bond_order": 0.53, "charge": -0.88, "hydrogen_bonds_accepted": 1, "angle_from_the_leaving_atom": 91}, {"atoms": "Si6–O8", "group": "OH", "length_ang": 1.681, "bond_order": 0.72, "charge": -0.92, "hydrogen_bonds_accepted": 0, "angle_from_the_leaving_atom": 123}, {"atoms": "Si6–O9", "group": "OH", "length_ang": 1.708, "bond_order": 0.63, "charge": -0.89, "hydrogen_bonds_accepted": 1, "angle_from_the_leaving_atom": 114}, {"atoms": "Si6–O18", "group": "OH", "length_ang": 1.825, "bond_order": 0.49, "charge": -0.83, "hydrogen_bonds_accepted": 1, "angle_from_the_leaving_atom": 91}], "imaginary_modes_counted_as_real_per_cm": ["41i"]}, {"point": "saddle 4", "what": "Between the two ends of its descents, H26 moves from O14 to O5.", "unstable_mode_per_cm": "797i", "that_mode_mostly_changes": ["O5–H26", "O14–H26"], "free_energy_at_25_C_kJ_per_mol": {"ωB97M-V": 5.6, "PBE0-D3(BJ)": 9.4, "r²SCAN-D4": -6.6, "LC-ωPBE-D3(BJ)": -0.5, "ωB97M-V in C-PCM": -6.8}, "energy_without_thermal_terms_by_ωB97M-V_kJ_per_mol": -78.7, "centre": "Si6", "centre's_charge": 1.86, "centre's_neighbours": [{"atoms": "Si6–O5", "group": "O(Hf), which leaves", "length_ang": 1.695, "bond_order": 0.63, "charge": -0.91, "hydrogen_bonds_accepted": 1}, {"atoms": "Si6–O7", "group": "OH", "length_ang": 1.786, "bond_order": 0.53, "charge": -0.87, "hydrogen_bonds_accepted": 1, "angle_from_the_leaving_atom": 91}, {"atoms": "Si6–O8", "group": "OH", "length_ang": 1.683, "bond_order": 0.72, "charge": -0.91, "hydrogen_bonds_accepted": 0, "angle_from_the_leaving_atom": 121}, {"atoms": "Si6–O9", "group": "OH", "length_ang": 1.71, "bond_order": 0.63, "charge": -0.88, "hydrogen_bonds_accepted": 1, "angle_from_the_leaving_atom": 111}, {"atoms": "Si6–O18", "group": "OH", "length_ang": 1.784, "bond_order": 0.54, "charge": -0.87, "hydrogen_bonds_accepted": 1, "angle_from_the_leaving_atom": 93}], "other_changing_bonds": [{"atoms": "O5–H26", "length_ang": 1.22, "bond_order": 0.39}, {"atoms": "O14–H26", "length_ang": 1.205, "bond_order": 0.42}]}, "intermediate 1", "saddle 2", "the products' complex"], "barrier_at_25_C_kJ_per_mol": {"ωB97M-V": 86.6, "PBE0-D3(BJ)": 86.2, "r²SCAN-D4": 84.1, "LC-ωPBE-D3(BJ)": 81.7, "ωB97M-V in C-PCM": 91.3}}, "net_reaction": {"about": "That bond's reaction with the neutral reagent, between separate molecules in the continuum with no explicit water, each at 1 mol/L but for water, which is pure. Against eight measured equilibria, ωB97M-V's net reactions are 28 kJ/mol (109%) too favourable for the four in which HF replaces a borate's OH, and 6 (47%) off on average for the rest.", "smiles": "O + O[Si](O)(O)[O][Hf]([OH])([OH])[OH] >> O[Si](O)(O)O + [OH][Hf]([OH])([OH])[OH]", "free_energy_at_25_C_kJ_per_mol": {"ωB97M-V": 15.2, "PBE0-D3(BJ)": 15.4, "r²SCAN-D4": 13.2, "LC-ωPBE-D3(BJ)": 17.0, "CCSD(T)": 17.6, "ωB97M-V in C-PCM": 15.5}, "energy_without_thermal_terms_by_ωB97M-V_kJ_per_mol": 33.4}, "other_saddles_or_held_points": {"about": "These are the structures' own B3LYP-D4 energies, with no thermal terms, above the reactants' complex. None is on the paths above.", "list": [{"between": ["the reactants' complex", "an adduct"], "is_a_saddle": true, "energy_kJ_per_mol": 97.2, "changing_bonds_ang": ["O–H 1.55", "O–H 1.04", "Si–O 2.26", "O–H 1.03", "O–H 1.48"]}, {"between": ["intermediate 1", "an adduct"], "is_a_saddle": true, "energy_kJ_per_mol": 100.5, "changing_bonds_ang": ["O–H 1.22", "Si–O 1.87", "O–H 1.19"]}, {"between": ["an adduct", "a side reaction's product"], "is_a_saddle": true, "energy_kJ_per_mol": 106.6, "changing_bonds_ang": ["O–H 1.51", "O–H 1.19", "Si–O 1.98", "O–H 1.04", "O–H 1.22"]}]}, "starts_in_the_search": 9918, "series": ["Si(OH)₃ bound to a metal through O, in which what changes is the group that leaves", "Si(OH)₃–OHf(OH)₃ with each etchant"], "structures_ang": {"the separate cluster": ["O -0.300 -2.809 -0.740", "Si 0.590 -1.443 -0.924", "O 2.112 -1.805 -0.427", "O 0.526 -1.087 -2.529", "O 0.088 -0.215 -0.023", "Hf -0.553 1.296 1.098", "O 0.951 2.336 1.858", "O -1.568 0.622 2.669", "O -1.733 2.408 -0.042", "H -1.202 -2.825 -1.094", "H 2.586 -2.518 -0.880", "H 0.866 -0.228 -2.821", "H 1.786 2.543 1.414", "H -2.503 0.371 2.677", "H -1.649 3.352 -0.239"], "the reactants' complex": ["O 1.163 -1.654 0.548", "Hf 0.808 -1.043 -1.614", "O -0.494 -2.884 -1.462", "O -1.172 -0.245 -0.913", "O 1.674 0.685 -1.023", "Si 1.854 1.964 -0.063", "O 2.955 3.027 -0.660", "O 0.380 2.690 0.168", "O 2.431 1.628 1.427", "O -1.492 2.327 -1.772", "O -1.473 0.223 4.030", "P -0.894 0.386 2.551", "O 0.562 -0.019 2.488", "O -1.825 -0.384 1.652", "O -1.020 1.952 2.304", "O 2.360 -2.164 -2.181", "O 0.247 -0.544 -3.463", "O -1.689 -3.013 0.884", "H 0.934 -1.042 1.315", "H -0.048 -3.733 -1.612", "H -1.436 -0.282 0.049", "H 2.931 3.232 -1.606", "H -0.277 2.636 -0.570", "H 1.832 1.047 1.958", "H -1.371 0.668 -1.233", "H -2.336 2.791 -1.657", "H -0.919 0.614 4.726", "H -1.003 -2.974 -0.594", "H -1.753 -2.092 1.240", "H 2.973 -2.712 -1.674", "H 0.876 -2.540 0.815", "H -1.229 2.491 -2.693", "H -0.454 0.045 -3.770", "H -2.594 -3.359 0.897", "H -0.502 2.277 1.508"], "saddle 1": ["O 0.275 -2.312 -0.807", "Hf -0.692 -1.621 1.033", "O -1.836 -0.565 2.585", "O -2.242 -0.866 -0.471", "O 0.036 0.384 0.766", "Si -0.600 1.881 0.350", "O -1.836 1.742 1.636", "O -0.021 3.313 1.013", "O -1.838 1.759 -0.813", "O -0.037 -0.829 -2.985", "O 2.211 0.466 -1.808", "P 2.968 -0.331 -0.689", "O 2.884 -1.809 -0.902", "O 2.448 0.181 0.672", "O 4.513 0.058 -0.780", "O -1.845 -3.192 1.314", "O 0.895 -2.171 2.104", "O 0.614 2.121 -0.969", "H 0.020 -1.829 -1.647", "H -1.949 0.424 2.286", "H -2.254 0.103 -0.700", "H -2.679 2.181 1.455", "H -0.492 3.567 1.820", "H -1.517 1.912 -1.715", "H -3.160 -1.150 -0.345", "H 1.284 0.301 0.731", "H 1.517 1.221 -1.438", "H -2.702 -0.917 2.842", "H -0.754 -0.187 -2.858", "H -2.729 -3.559 1.427", "H 0.778 -0.338 -2.746", "H 4.699 1.006 -0.663", "H 1.727 -1.676 2.046", "H 1.277 -2.259 -0.800", "H 1.036 2.992 -0.943"], "intermediate 1": ["O 0.660 -2.237 -1.356", "Hf -0.335 -1.603 0.286", "O -1.311 -0.414 1.962", "O -2.071 -0.904 -0.852", "O 0.417 0.407 -0.129", "Si -0.174 2.117 -0.338", "O -0.609 2.059 1.302", "O -0.650 3.770 -0.563", "O -1.299 1.487 -1.441", "O -3.935 -0.706 1.124", "O 3.383 0.998 -1.799", "P 3.771 -0.243 -0.861", "O 3.205 -1.535 -1.607", "O 3.022 -0.055 0.454", "O 5.256 -0.370 -0.813", "O -1.191 -3.218 0.924", "O 1.449 -1.717 1.560", "O 1.395 2.493 -0.835", "H 0.587 -3.139 -1.700", "H -1.098 0.557 1.855", "H -2.883 -0.845 -0.285", "H -1.003 2.870 1.655", "H -1.564 3.988 -0.333", "H -1.889 2.144 -1.837", "H -1.891 0.031 -1.193", "H 1.386 0.402 0.084", "H 2.621 1.552 -1.465", "H -2.293 -0.485 1.904", "H -4.556 0.039 1.152", "H -1.698 -3.919 1.344", "H -4.460 -1.487 1.366", "H 1.798 -2.593 1.789", "H 2.216 -1.146 1.193", "H 2.223 -1.733 -1.509", "H 1.522 3.431 -1.041"], "saddle 2": ["O -0.465 -3.808 0.193", "Hf -0.518 -1.999 1.001", "O -0.621 0.224 1.369", "O -2.739 -1.741 0.896", "O 1.489 -1.518 0.847", "Si 2.762 0.277 0.147", "O 3.746 1.538 -0.349", "O 1.879 0.066 -1.238", "O 3.927 -0.822 0.534", "O 1.930 0.959 1.422", "O -0.092 3.258 -0.295", "P -0.748 2.506 -1.563", "O 0.489 2.009 -2.437", "O -1.560 3.433 -2.395", "O -1.440 1.308 -0.935", "O -0.659 -2.545 2.903", "O -0.699 -1.198 -1.147", "O -3.826 0.147 -0.552", "H -0.357 -4.150 -0.703", "H 0.297 0.589 1.501", "H -3.185 -1.012 0.353", "H 3.326 2.273 -0.818", "H 1.176 -0.611 -1.225", "H 4.830 -0.531 0.334", "H -3.227 -1.813 1.732", "H 2.132 1.896 1.571", "H 0.366 4.083 -0.527", "H -0.997 0.753 0.614", "H -4.446 0.701 -0.052", "H -0.760 -2.065 3.734", "H 1.051 1.312 -1.996", "H -1.113 -1.738 -1.838", "H -1.026 -0.255 -1.242", "H -3.043 0.724 -0.736", "H 2.121 -2.250 0.898"], "the products' complex": ["O 1.682 1.951 -0.873", "Hf -0.198 1.219 -1.196", "O -2.160 0.217 -1.673", "O 0.623 -0.153 -2.812", "O -0.959 2.100 0.485", "Si 1.696 1.408 2.804", "O 2.314 2.355 1.649", "O 2.082 2.169 4.200", "O 2.330 -0.125 2.812", "O 0.090 1.154 2.634", "O -0.950 -1.249 2.059", "P -0.073 -1.729 0.827", "O 1.330 -2.175 1.414", "O -0.716 -2.909 0.174", "O 0.158 -0.528 -0.079", "O -0.760 2.537 -2.586", "O -3.096 -2.121 -0.910", "O -0.012 -2.720 -2.548", "H 3.271 -0.232 3.022", "H -2.703 0.532 -2.411", "H 0.387 -1.129 -2.743", "H 2.096 2.187 0.680", "H 1.884 1.732 5.042", "H 1.781 -1.453 1.937", "H -3.324 -2.681 -1.668", "H -0.635 -0.367 2.412", "H 0.490 0.107 -3.737", "H 2.442 1.727 -1.428", "H -0.287 -2.859 -1.613", "H -0.361 1.600 1.835", "H -1.476 2.596 -3.230", "H -2.516 -0.683 -1.394", "H -2.289 -2.532 -0.512", "H -1.343 2.988 0.499", "H -0.798 -2.935 -3.074"], "saddle 3": ["O 0.544 -2.160 -0.927", "Hf -0.068 -1.143 0.738", "O -1.189 -0.026 2.331", "O -1.785 -0.361 -0.553", "O 0.742 0.673 0.374", "Si 0.221 2.208 0.011", "O -0.644 2.316 1.547", "O 1.104 3.579 0.394", "O -1.254 2.311 -0.831", "O -3.984 -1.658 0.431", "O 2.622 0.366 -2.402", "P 3.569 -0.367 -1.423", "O 3.089 -1.874 -1.344", "O 3.338 0.281 0.013", "O 5.014 -0.333 -1.761", "O -1.645 -2.657 1.279", "O 1.256 -1.912 1.935", "O 1.110 2.073 -1.617", "H 0.071 -2.062 -1.766", "H -1.087 0.974 2.115", "H -2.689 -0.665 -0.302", "H -1.261 3.055 1.631", "H 1.781 3.828 -0.250", "H -1.147 2.366 -1.792", "H -1.814 0.617 -0.695", "H 2.369 0.442 0.223", "H 1.907 1.180 -2.011", "H -2.132 -0.207 2.468", "H -4.574 -2.159 -0.155", "H -2.582 -2.446 1.017", "H -4.561 -1.247 1.094", "H 1.882 -2.277 2.564", "H -1.475 -3.581 1.036", "H 2.087 -1.998 -1.199", "H 1.183 2.863 -2.172"], "intermediate 2": ["O -0.073 -2.000 -1.275", "Hf -0.920 -1.233 0.411", "O -1.520 -0.364 2.398", "O -2.667 -0.231 -0.545", "O -0.150 0.663 0.224", "Si -0.681 2.235 0.162", "O -1.421 2.087 1.783", "O 0.250 3.548 0.649", "O -2.238 2.404 -0.517", "O 2.974 -2.794 0.480", "O 1.618 0.916 -2.575", "P 2.672 0.156 -1.724", "O 2.335 -1.389 -1.863", "O 2.416 0.550 -0.211", "O 4.089 0.386 -2.093", "O -2.216 -2.694 0.788", "O 0.757 -2.020 1.568", "O 0.056 2.447 -1.494", "H -0.311 -2.870 -1.628", "H -1.568 0.656 2.282", "H -3.564 -0.568 -0.395", "H -2.151 2.693 1.968", "H 0.113 3.777 1.579", "H -2.208 2.653 -1.453", "H -2.703 0.766 -0.582", "H 1.430 0.568 0.032", "H 0.915 1.599 -2.069", "H -2.334 -0.668 2.826", "H 1.628 -2.344 1.155", "H -3.124 -2.819 1.090", "H 3.015 -3.752 0.334", "H 0.947 -1.680 2.456", "H 2.920 -2.394 -0.415", "H 1.350 -1.632 -1.675", "H 0.362 3.348 -1.671"], "saddle 4": ["O 0.175 -2.339 -0.934", "Hf -0.974 -1.360 0.420", "O -1.982 -0.221 2.073", "O -2.451 -0.490 -0.987", "O -0.078 0.563 0.115", "Si -0.618 2.130 -0.242", "O -1.704 2.099 1.177", "O 0.173 3.487 0.363", "O -2.001 2.097 -1.247", "O 2.847 -1.288 1.925", "O 1.867 0.454 -2.660", "P 2.826 -0.190 -1.585", "O 2.580 -1.753 -1.686", "O 2.310 0.291 -0.198", "O 4.266 0.088 -1.828", "O -2.299 -2.771 0.741", "O 0.373 -1.944 2.034", "O 0.418 2.263 -1.687", "H -0.026 -3.250 -1.197", "H -1.969 0.776 1.806", "H -3.373 -0.788 -0.947", "H -2.493 2.653 1.099", "H -0.162 3.760 1.229", "H -1.778 2.257 -2.177", "H -2.443 0.496 -1.171", "H 1.121 0.420 -0.051", "H 1.247 1.200 -2.284", "H -2.892 -0.465 2.298", "H 3.423 -2.017 1.645", "H -3.216 -2.980 0.953", "H 2.783 -0.685 1.141", "H 0.070 -1.808 2.947", "H 1.375 -1.729 2.009", "H 1.638 -2.018 -1.410", "H 0.966 3.061 -1.683"]}, "run_times": ["search by a learned potential (OrbMol-v2) plus a model of solvation (35 atoms): 1,047 s on 32 vCPUs (AMD EPYC).", "convergence of saddles, with the descents to their ends, by B3LYP-D4 in C-PCM water, in PySCF, 9 runs (35 atoms): 181 to 2,124 s each on 16 vCPUs (AMD EPYC, Intel Xeon).", "relaxation of the lowest candidates by B3LYP-D4 in C-PCM water, in PySCF, 5 runs (35 atoms): 772 to 1,353 s each on 16 vCPUs (AMD EPYC, Intel Xeon).", "search by a learned potential (OrbMol-v2) plus a model of solvation, 5 runs (15 to 35 atoms): 168 to 2,232 s each on 16 vCPUs (AMD EPYC, Intel Xeon).", "vibrations by B3LYP-D4 in C-PCM water, in PySCF, 18 runs (35 atoms): 893 to 1,504 s each on 32 vCPUs (AMD EPYC, Intel Xeon).", "def2-TZVPD single points in PySCF, in four functionals in SMD water, and in ωB97M-V also in C-PCM and a vacuum, 12 runs (35 atoms): 788 to 1,018 s each on 16 vCPUs (AMD EPYC, Intel Xeon).", "relaxation of the lowest candidates by B3LYP-D4 in C-PCM water, in PySCF, 3 runs (15 to 20 atoms): 146 to 341 s each on 8 vCPUs (AMD EPYC).", "vibrations by B3LYP-D4 in C-PCM water, in PySCF, 3 runs (15 to 20 atoms): 235 to 352 s each on 16 vCPUs (AMD EPYC, Intel Xeon).", "def2-TZVPD single points in PySCF, in four functionals in SMD water, and in ωB97M-V also in C-PCM and a vacuum, 6 runs (3 to 20 atoms): 18 to 464 s each on 4 vCPUs (AMD EPYC, Intel Xeon).", "search by a learned potential (OrbMol-v2) plus a model of solvation, 3 runs (3 to 9 atoms): 10 to 290 s each on 4 vCPUs (AMD EPYC).", "relaxation of the lowest candidates by B3LYP-D4 in C-PCM water, in PySCF, 3 runs (3 to 9 atoms): 17 to 189 s each on 4 vCPUs (AMD EPYC).", "vibrations by B3LYP-D4 in C-PCM water, in PySCF, 3 runs (3 to 9 atoms): 7 to 174 s each on 4 vCPUs (AMD EPYC)."]}